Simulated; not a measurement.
{"material": "amorphous SiO₂/largely crystalline HfO₂ with an oxide layer of 75% B and 25% Pm", "family": "dipole layers between amorphous silica and largely crystalline hafnia", "design": {"dopant": "B", "codopant": "Pm", "share": 25}, "added_cations_1e14_per_cm2": {"B": 5.44, "Pm": 1.81}, "method": "Learned potentials made this structure. NEP89 quenched the two films, and PET-MAD relaxed them, and then, with every mass set to 25 u, melted the middle of the stack at 5000 K, held it at 3200 K for 4.5 ps, cooled it to 1400 K in 9 ps and then to 100 K, and relaxed it. r²SCAN in our DFT code at 500 eV (PAW, Γ point, dipole correction) then relaxed it for up to 12 steps, towards 0.12 eV/Å. Atoms tagged 0 stayed where the potentials put them, and those tagged 2 moved as one body. The undoped stacks' and crystalline oxides' values were calculated beforehand in our DFT code, with the same PAW files. A threshold shift is the vacuum step of a blank, which is the same stack with a layer of HfO₂, less this stack's. The learned potential is poor for open 4f shells, so it melted La in place of Pm, and only the DFT relaxation tells the two apart. There Pm is trivalent, with its 4f electrons held in the core, so their levels are left out of the gap.", "check_against_measurements": "This method missed its check: for six elements, differences between mean shifts were 0.32 V off, where 0.25 was allowed and predicting no change gives 0.44. That supports a large change's direction, and not its size. The other quantities are unchecked. No measured shift was compared for B. No measured shift was compared for Pm.", "limits": "There is no silicon channel, gate metal or fixed charge, and the layer was put at the interface by hand. The potentials have no explicit long-range electrostatics. PET-MAD's energies favour large dipoles more than r²SCAN's do, so it probably exaggerates differences between layers. The slab's free faces can set its gap. The melt's height is fixed by an assumed volume for each oxide, which the added thickness mostly repeats.", "note": "This is one small glass. Its step scatters from glass to glass by 0.6 to 1.2 V, depending on the layer, so only the mean of many is a prediction. A state's shares are as our DFT code divides it among the atoms, and another division would give other shares.", "caution": "Some of these results are doubtful; see the notes after them.", "zero_of_the_shifts": "The blank only adds HfO₂ to HfO₂, which should shift nothing, yet its vacuum step lies 0.26 ± 0.05 V from that of the stack with no layer, for an unknown cause. So the zero of these shifts is unsure by about that much, and those from the blank were mostly more negative than the measured ones.", "threshold_shift_of_all_cells_V": {"mean": -0.311, "standard_error": 0.077, "cells": 128, "mean_from_the_stack_with_no_layer": -0.047}, "r2SCAN": {"vacuum_step_hafnia_less_silica_eV": -1.221, "slab_gap_eV": 3.175, "highest_filled_state_shares": {"Si": 0.01, "O": 0.95, "Hf": 0.03, "Pm": 0.0, "B": 0.01}, "lowest_empty_state_shares": {"Si": 0.48, "O": 0.51, "Hf": 0.0, "Pm": 0.0, "B": 0.0}, "threshold_shift_V": -0.574, "largest_force_left_eV_per_angstrom": 0.08, "dopants": {"B": {"effective_coordination_number": 2.91, "oxygen_bond_angstrom": 1.371, "share_of_its_oxygens_on_Si": 0.39, "share_of_its_oxygens_on_Hf": 0.61}, "Pm": {"effective_coordination_number": 3.89, "oxygen_bond_angstrom": 2.274, "share_of_its_oxygens_on_Si": 0.44, "share_of_its_oxygens_on_Hf": 0.33}}, "Si_O_Si_bridges": 40, "oxygens_on_one_Si": 16, "O_O_bonds": 0}, "structure_from_the_learned_potentials": {"cell_angstrom": [10.5, 10.5, 29.0], "elements": "Si O O Si O O Si O O O O O O O O O O O Si Si O Si O O O O Si Si O O Si O O Si Si O Si O Si Si O O O O Si Si O O O O O O O Si Si O O O Si Si Si O O Si O O O Si O O O Si O O O O Hf O O O O Hf O O O O Hf O O O O O O Hf O Hf O O Hf O O O O Hf Hf Hf Hf Hf O Hf Hf Hf Hf O Hf Hf Hf O Hf O O O O Hf O Hf O O O O O O O O O O Hf O O Hf O Hf O O O O Pm O O O B O B O B O Pm B O B O O B O", "tags": "00100110100011011001000010011011101100100111100001101101110010010111010111121121111211222212122221221222112121112122112211122111221212221122211211111111111111111111", "positions_angstrom": [[9.808, 4.388, 6.168], [6.827, 3.411, 7.962], [0.621, 8.481, 10.965], [0.954, 9.727, 6.615], [6.502, 7.398, 5.619], [3.06, 7.113, 11.943], [2.956, 4.429, 9.319], [2.878, 5.903, 8.524], [8.705, 7.459, 9.95], [0.759, 0.532, 5.63], [5.803, 4.938, 6.171], [9.678, 7.114, 7.623], [5.031, 7.055, 14.513], [3.573, 2.049, 11.724], [9.866, 4.404, 7.783], [3.94, 8.156, 9.907], [0.107, 1.305, 11.766], [4.779, 7.23, 7.456], [6.358, 0.833, 6.603], [8.438, 9.574, 13.641], [8.28, 4.0, 5.774], [10.03, 7.358, 6.06], [0.396, 3.266, 5.675], [7.738, 0.859, 7.502], [6.247, 4.439, 10.197], [0.888, 8.255, 5.934], [6.811, 3.658, 6.365], [9.128, 0.911, 11.306], [4.419, 10.134, 11.133], [4.859, 0.7, 7.319], [0.063, 4.563, 9.234], [2.89, 9.223, 12.952], [8.161, 2.244, 11.516], [3.263, 0.778, 7.754], [5.794, 3.245, 9.227], [3.044, 4.717, 10.904], [3.914, 7.117, 8.8], [10.159, 9.804, 7.637], [8.747, 3.714, 11.79], [6.037, 6.415, 6.815], [4.265, 3.652, 8.781], [9.73, 4.0, 10.508], [5.607, 1.812, 9.955], [1.502, 3.766, 9.121], [3.66, 5.596, 12.147], [0.844, 1.93, 6.48], [7.196, 6.24, 7.973], [6.655, 10.052, 5.622], [10.175, 5.834, 5.493], [9.093, 5.892, 14.786], [0.408, 6.087, 9.644], [2.39, 1.992, 7.043], [7.573, 3.72, 15.043], [4.216, 1.127, 10.604], [7.415, 8.677, 6.017], [9.954, 9.016, 13.837], [3.049, 5.01, 13.496], [3.188, 0.981, 9.327], [9.21, 0.554, 8.149], [8.287, 7.394, 8.392], [9.005, 4.294, 14.656], [6.299, 2.237, 5.759], [8.869, 8.301, 5.372], [3.95, 8.631, 11.62], [10.222, 1.77, 7.68], [10.221, 6.56, 12.157], [9.61, 3.769, 13.195], [5.761, 8.254, 13.695], [7.6, 8.695, 7.659], [9.025, 0.477, 9.731], [2.43, 9.941, 7.283], [10.207, 7.18, 10.646], [5.222, 4.533, 18.264], [1.701, 8.448, 18.82], [1.108, 5.686, 17.699], [6.398, 8.964, 23.617], [3.324, 6.345, 15.206], [10.048, 5.131, 19.957], [2.9, 8.966, 23.618], [9.887, 0.244, 20.012], [6.445, 1.051, 16.47], [6.445, 9.368, 18.058], [2.633, 0.807, 20.013], [4.644, 6.561, 21.614], [1.0, 2.616, 19.521], [4.442, 10.065, 18.225], [4.643, 2.563, 23.19], [9.896, 6.525, 23.575], [1.146, 9.286, 21.805], [2.896, 3.712, 23.628], [8.78, 2.691, 18.356], [6.394, 1.27, 23.561], [3.85, 2.413, 18.08], [2.897, 10.401, 22.085], [1.139, 1.315, 21.605], [6.398, 10.401, 22.088], [4.642, 1.31, 21.605], [2.888, 9.952, 15.237], [9.898, 10.405, 22.091], [9.898, 8.968, 23.623], [8.29, 10.23, 18.158], [4.647, 9.284, 21.799], [8.147, 1.314, 21.609], [4.648, 7.817, 23.195], [10.273, 9.442, 18.364], [8.167, 1.244, 19.493], [1.144, 2.563, 23.195], [10.278, 3.914, 18.267], [6.391, 3.712, 23.618], [1.169, 6.687, 19.514], [8.265, 6.403, 19.348], [0.872, 8.002, 12.973], [8.149, 7.817, 23.196], [6.638, 9.243, 16.133], [6.395, 5.152, 22.094], [2.895, 5.152, 22.101], [10.294, 6.531, 16.188], [6.771, 5.0, 19.952], [1.147, 7.819, 23.2], [9.894, 1.272, 23.566], [10.174, 3.823, 15.823], [3.228, 7.579, 16.735], [9.829, 8.248, 16.811], [9.896, 5.155, 22.102], [8.15, 6.563, 21.613], [4.589, 1.235, 19.43], [1.348, 6.911, 14.753], [6.206, 2.69, 19.44], [8.147, 4.037, 21.808], [8.151, 9.286, 21.803], [2.691, 5.262, 19.807], [2.897, 6.524, 23.571], [7.928, 0.193, 14.737], [2.892, 1.27, 23.556], [1.146, 4.038, 21.813], [6.4, 6.521, 23.566], [2.764, 9.437, 17.193], [4.953, 9.649, 14.093], [4.642, 4.034, 21.803], [8.145, 2.566, 23.195], [9.894, 3.714, 23.627], [3.078, 4.242, 18.046], [3.715, 4.698, 16.217], [1.142, 6.566, 21.617], [6.872, 7.644, 18.763], [1.095, 10.477, 17.394], [1.623, 2.809, 12.531], [8.974, 5.531, 17.659], [1.558, 2.648, 14.778], [6.374, 0.147, 19.869], [6.998, 0.02, 15.739], [1.443, 3.238, 17.117], [1.513, 1.63, 20.221], [5.274, 5.421, 12.112], [3.576, 9.669, 14.132], [7.558, 4.787, 12.082], [5.837, 3.221, 16.263], [6.341, 4.879, 11.482], [7.363, 8.356, 13.727], [0.969, 3.165, 15.819], [5.38, 8.068, 12.126], [9.822, 7.706, 19.54], [6.048, 4.073, 19.241], [8.407, 10.242, 12.166]]}, "structure_after_r2SCAN": {"cell_angstrom": [10.5, 10.5, 29.0], "elements": "Si O O Si O O Si O O O O O O O O O O O Si Si O Si O O O O Si Si O O Si O O Si Si O Si O Si Si O O O O Si Si O O O O O O O Si Si O O O Si Si Si O O Si O O O Si O O O Si O O O O Hf O O O O Hf O O O O Hf O O O O O O Hf O Hf O O Hf O O O O Hf Hf Hf Hf Hf O Hf Hf Hf Hf O Hf Hf Hf O Hf O O O O Hf O Hf O O O O O O O O O O Hf O O Hf O Hf O O O O Pm O O O B O B O B O Pm B O B O O B O", "tags": "00100110100011011001000010011011101100100111100001101101110010010111010111121121111211222212122221221222112121112122112211122111221212221122211211111111111111111111", "positions_angstrom": [[9.808, 4.388, 6.168], [6.827, 3.411, 7.962], [0.735, 8.461, 10.925], [0.954, 9.727, 6.615], [6.502, 7.398, 5.619], [3.189, 7.086, 11.929], [2.949, 4.423, 9.304], [2.878, 5.903, 8.524], [8.755, 7.462, 9.945], [0.759, 0.532, 5.63], [5.803, 4.938, 6.171], [9.678, 7.114, 7.623], [5.267, 7.016, 14.385], [3.626, 2.049, 11.709], [9.866, 4.404, 7.783], [3.979, 8.164, 9.896], [0.252, 1.391, 11.658], [4.779, 7.23, 7.456], [6.358, 0.833, 6.603], [8.688, 9.519, 13.597], [8.28, 4.0, 5.774], [10.03, 7.358, 6.06], [0.396, 3.266, 5.675], [7.738, 0.859, 7.502], [6.318, 4.409, 10.193], [0.888, 8.255, 5.934], [6.811, 3.658, 6.365], [9.274, 0.921, 11.286], [4.52, 10.136, 11.122], [4.859, 0.7, 7.319], [0.071, 4.562, 9.224], [3.131, 9.165, 12.983], [8.259, 2.199, 11.584], [3.263, 0.778, 7.754], [5.802, 3.246, 9.222], [3.036, 4.695, 10.896], [3.914, 7.117, 8.8], [10.159, 9.804, 7.637], [8.832, 3.679, 11.812], [6.037, 6.415, 6.815], [4.265, 3.652, 8.781], [9.724, 4.003, 10.482], [5.633, 1.809, 9.935], [1.504, 3.754, 9.102], [3.721, 5.548, 12.121], [0.844, 1.93, 6.48], [7.196, 6.24, 7.973], [6.655, 10.052, 5.622], [10.175, 5.834, 5.493], [9.377, 5.851, 14.791], [0.437, 6.08, 9.619], [2.39, 1.992, 7.043], [7.883, 3.649, 15.108], [4.256, 1.119, 10.592], [7.415, 8.677, 6.017], [10.199, 8.969, 13.828], [3.115, 4.958, 13.464], [3.21, 0.958, 9.332], [9.21, 0.554, 8.149], [8.287, 7.394, 8.392], [9.28, 4.254, 14.672], [6.299, 2.237, 5.759], [8.869, 8.301, 5.372], [4.107, 8.616, 11.599], [10.222, 1.77, 7.68], [10.341, 6.553, 12.134], [9.782, 3.76, 13.161], [6.008, 8.207, 13.564], [7.6, 8.695, 7.659], [9.057, 0.497, 9.727], [2.43, 9.941, 7.283], [10.272, 7.191, 10.627], [5.662, 4.455, 18.158], [2.138, 8.396, 18.778], [1.533, 5.628, 17.613], [6.864, 8.918, 23.538], [3.615, 6.284, 15.148], [10.51, 5.068, 19.892], [3.366, 8.921, 23.54], [10.339, 0.201, 19.937], [6.762, 0.989, 16.466], [6.878, 9.291, 18.03], [3.1, 0.76, 19.937], [5.111, 6.515, 21.536], [1.518, 2.596, 19.442], [4.874, 9.977, 18.204], [5.109, 2.517, 23.112], [10.362, 6.479, 23.497], [1.613, 9.24, 21.727], [3.362, 3.666, 23.55], [9.242, 2.629, 18.312], [6.86, 1.224, 23.483], [4.275, 2.343, 17.988], [3.363, 10.355, 22.006], [1.605, 1.269, 21.527], [6.865, 10.356, 22.01], [5.108, 1.265, 21.526], [3.286, 9.986, 15.243], [10.364, 10.359, 22.013], [10.364, 8.923, 23.545], [8.712, 10.174, 18.086], [5.114, 9.238, 21.721], [8.613, 1.268, 21.531], [5.114, 7.771, 23.116], [10.687, 9.372, 18.311], [8.61, 1.18, 19.416], [1.61, 2.517, 23.117], [10.714, 3.851, 18.2], [6.857, 3.666, 23.54], [1.614, 6.62, 19.434], [8.711, 6.341, 19.296], [1.07, 7.93, 12.924], [8.615, 7.772, 23.117], [6.955, 9.177, 16.1], [6.861, 5.106, 22.016], [3.361, 5.107, 22.022], [10.645, 6.472, 16.146], [7.213, 4.923, 19.861], [1.613, 7.773, 23.122], [10.361, 1.227, 23.487], [10.517, 3.793, 15.762], [3.539, 7.539, 16.64], [10.212, 8.19, 16.767], [10.363, 5.109, 22.023], [8.616, 6.517, 21.535], [5.047, 1.174, 19.342], [1.63, 6.882, 14.693], [6.66, 2.622, 19.325], [8.613, 3.991, 21.73], [8.617, 9.24, 21.724], [3.148, 5.204, 19.716], [3.363, 6.478, 23.493], [8.188, 0.142, 14.684], [3.359, 1.224, 23.478], [1.612, 3.993, 21.735], [6.866, 6.476, 23.487], [3.176, 9.404, 17.173], [5.259, 9.619, 13.986], [5.108, 3.988, 21.725], [8.611, 2.52, 23.117], [10.36, 3.668, 23.549], [3.481, 4.164, 17.959], [4.119, 4.633, 16.129], [1.609, 6.52, 21.539], [7.318, 7.575, 18.733], [1.498, 10.424, 17.356], [1.726, 2.841, 12.476], [9.399, 5.458, 17.627], [1.77, 2.53, 14.642], [6.825, 0.084, 19.81], [7.287, -0.036, 15.707], [1.837, 3.174, 16.98], [1.994, 1.592, 20.15], [5.323, 5.345, 12.096], [3.883, 9.649, 14.105], [7.608, 4.709, 12.119], [6.122, 3.111, 16.24], [6.407, 4.816, 11.487], [7.608, 8.299, 13.61], [1.285, 3.087, 15.714], [5.565, 8.029, 12.006], [10.27, 7.638, 19.486], [6.497, 4.004, 19.136], [8.668, 10.191, 12.134]]}, "notes_on_the_results": {"known_limit": "Where our DFT code holds a lanthanide's 4f shell in the core, it uses pslibrary's PAW files with an added f projector. That projector was set by agreement with VASP, so a repeat in VASP isn't wholly independent. "}, "run_times": ["melt and quench of 2 cells with the learned potential PET-MAD, 64 runs (164 atoms): 3,337 to 7,454 s each on 4 vCPUs (AMD EPYC).", "r²SCAN relaxation in our DFT code, 128 runs (164 atoms): 127 to 736 s each on 16 vCPUs (AMD EPYC, Intel Xeon).", "HSE06 single point in our DFT code, 4 runs (164 atoms): 388 to 731 s each on 16 vCPUs (AMD EPYC, Intel Xeon)."]}